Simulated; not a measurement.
{"formula": "SrAmO4", "space_group": "Pbcm", "property": "magnetic ground state among collinear orders", "method": {"name": "r²SCAN", "program": "dft", "known_error": "On compounds of Ce, Yb and the actinides in our tests, it told rightly whether a magnet has a net moment or is an antiferromagnet in 29 of 41, and gave moments to 30 of 43 that have no magnetic order."}, "notes": ["The moments are spins alone, and a site's is that within a sphere whose radius is about 0.4 of its atom's shortest bond.", "A label such as O1 counts that element's sites, in the structure's order.", "The values with spin–orbit coupling rest on a further run, with no atom moved and the spins started along c. All the others leave it out.", "Nearly all the compounds of Am from which the hull is built are copies of like elements' compounds, so a missing competing phase is likelier than usual.", "A partly filled 5f shell has several states in r²SCAN, and a calculation can end in one that is up to 0.1 eV per atom above the lowest, with another gap and another ranking of the magnetic orders. In our tests against measurement, r²SCAN bound trivalent americium too weakly, by about 0.8 eV for each Am atom, and tetravalent by 0.4. So it can make americium divalent where it really isn't.", "The moments on americium are the spins alone, without the orbital moment, which opposes the spin and is usually as large or larger. The real moments on americium, and their order, may be quite different, or they may vanish.", "r²SCAN puts the filled 5f levels of americium too high and the empty ones too low, so the real gap may be much wider than r²SCAN's, as it was by 1.5 to 2 eV in our tests of three dioxides."], "caution": "Some of these results are doubtful; see the notes after them.", "structure": {"cell": {"a": 5.375, "b": 8.003, "c": 8.103}, "sites": [["Sr", "4d", 0.4661, 0.2019, 0.25], ["Am", "4a", 0, 0, 0], ["O", "4c", 0.172, 0.25, 0], ["O", "4d", 0.1369, 0.5432, 0.25], ["O", "8e", 0.3018, 0.5766, 0.579]], "relaxed_in": "r²SCAN", "starting_structure": "a guess, made by putting other elements into another crystal's structure, with its cell estimated from like compounds, by learned potentials and a fit to DFT's volumes"}, "values": {"magnetic_order": "ferromagnetic", "kind_of_order_is_decided_in_this_method": true, "net_moment_μB_per_formula_unit": 3.0, "magnetisation_T": 0.4, "site_moments_μB": {"Am": 2.88, "O1": -0.12, "O2": -0.11, "O3": -0.17}, "with_spin_orbit": {"sizes_of_spin_moments_μB": {"Am": 2.64, "O": 0.11}, "net_spin_moment_μB_per_formula_unit": 2.85}, "without_it_on_the_same_k_points": {"sizes_of_spin_moments_μB": {"Am": 2.88, "O": 0.14}, "net_spin_moment_μB_per_formula_unit": 3.0}, "list_of_orders": [{"order": "parallel spins", "energy_meV_per_magnetic_atom": 0}, {"order": "spins opposed in none of the Am–Am pairs at 4.00 Å, none at 4.05 Å and all at 5.37 Å", "energy_meV_per_magnetic_atom": 1.2}, {"order": "spins opposed in half of the Am–Am pairs at 4.00 Å, none at 4.05 Å and none at 5.37 Å", "energy_meV_per_magnetic_atom": 11.2}, {"order": "spins opposed in half of the Am–Am pairs at 4.00 Å, none at 4.05 Å and all at 5.37 Å", "energy_meV_per_magnetic_atom": 12.0}, {"order": "spins opposed in all of the Am–Am pairs at 4.00 Å, none at 4.05 Å and none at 5.37 Å", "energy_meV_per_magnetic_atom": 21}]}, "ground_state": {"method": "r²SCAN", "program": "dft", "energy_above_hull_meV_per_atom": 26}, "notes_on_the_results": {"notes": ["By their coarse meshes of k-points, the list's energies can be several meV off.", "This is the lowest state found from 19 collinear starts. The list's distances and energies, per Am, are from rougher runs with fewer k-points, on the structure relaxed from parallel spins. With the full k-points, and relaxed only where that promised a gain, the best other state lies 1.2 meV per Am higher. The list leaves out further states, from +12.7 up."]}}